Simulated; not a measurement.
{"formula": "HTeO3", "space_group": "Pna2_1", "property": "band gap under pressure", "method": {"name": "r²SCAN+rVV10, from cells of slightly less and more volume with the shape and atoms relaxed, at 0 K", "program": "dft", "known_error": "In our tests of r²SCAN on nine mostly stiff crystals without moments, the gap's dE/d ln V was on average 1.0 eV from the measured one and its dE/dP 7 meV per GPa, though a soft crystal's error per GPa can be many times that."}, "notes": ["Its molecules, chains or layers are only weakly bound to one another, so the modulus, and any slope per GPa, is rough.", "The slopes leave out spin–orbit coupling, which can change them.", "The remaining notes are on the crystal's structure and ground state.", "The gap in r²SCAN+rVV10 is typically 20 to 30% too narrow, by our tests."], "caution": "Some of these results are doubtful; see the notes after them.", "values": {"gap_slope_with_pressure_meV_per_GPa": 16.6, "gap_slope_with_log_volume_eV": -0.81, "least_direct_gap_slope_with_log_volume_eV": -0.88, "hydrostatic_bulk_modulus_GPa": 48.5}, "structure": {"cell": {"a": 12.017, "b": 8.018, "c": 4.726}, "sites": [["H", "4a", 0.2224, 0.1145, 0], ["H", "4a", 0.2495, 0.385, 0.1966], ["Te", "4a", 0.0603, 0.6404, 0.0437], ["Te", "4a", 0.1104, 0.0343, 0.4099], ["O", "4a", 0.0152, 0.9073, 0.6687], ["O", "4a", 0.0492, 0.546, 0.4057], ["O", "4a", 0.0762, 0.2349, 0.6123], ["O", "4a", 0.1484, 0.838, 0.2204], ["O", "4a", 0.209, 0.1693, 0.1837], ["O", "4a", 0.2323, 0.0048, 0.6764]], "relaxed_in": "r²SCAN+rVV10", "starting_structure": "a calculated one from the Materials Project"}, "ground_state": {"method": "r²SCAN+rVV10", "program": "dft", "energy_above_hull_meV_per_atom": 0, "band_gap_eV": 3.08, "band_gap_with_spin_orbit_eV": 3.08, "magnetic_order": "none"}, "notes_on_the_results": {"notes": ["With 2% less and more volume (steps of 0.02 in ln V), and the shape and atoms relaxed, the pressure changes by +1.05 and −0.89 GPa, which is a bulk modulus of 48.5 GPa. Each 1% of volume changes a by 0.45%, b by 0.22% and c by 0.33%.", "The r²SCAN+rVV10 gap changes by +16 meV when squeezed and by −16 meV when stretched, so dE/d ln V is −0.81 eV and dE/dP is 16.6 meV per GPa.", "The least direct gap changes by +18 meV when squeezed and by −18 meV when stretched, so its dE/d ln V is −0.88 eV and its dE/dP is 18.2 meV per GPa.", "A slope of under 1 eV in the volume is within the method's error, so even its sign is unsure.", "The remaining notes are on the crystal's structure and ground state.", "Only estimates put some other structures of this formula higher, so one may still be lower. They rest partly on a stored DFT result in the DFT code's r²SCAN+D4, shifted by a fit to the scale of the DFT code's r²SCAN+rVV10, and partly on a structure that a learned potential relaxed, and DFT didn't."]}, "run_times": {"this_property": ["r²SCAN+rVV10 relaxation in a fixed cell, 6 runs (40 atoms, 96 k-points): from 39 s (3 steps) to 93 s (9 steps) on 16 vCPUs, summing to 6.4 min.", "r²SCAN+rVV10 single point with band energies, 3 runs (40 atoms, 24 k-points): from 16 s to 31 s (both of those: bands at 25 k-points) on 16 vCPUs, summing to 66 s.", "Together these used 2.0 vCPU-hours."]}}